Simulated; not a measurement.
{"formula": "Ti2VB2", "space_group": "P4/mbm", "property": "magnetic moments under pressure", "method": {"name": "r²SCAN, from cells of slightly less and more volume with the shape and atoms relaxed, at 0 K", "program": "dft", "known_error": "In our tests of r²SCAN on three strongly magnetic metals, the net moment's fall with pressure was within 12% of the measured one in two of them, but three times too small in YFe₂, and in 29 crystals whose d ln m/d ln V was 1 or more, another meta-GGA found no magnetic order in half, and typically differed by a factor of two in the rest."}, "notes": ["The remaining notes are on the crystal's structure and ground state.", "r²SCAN can give a metal moments that are too large, or that the real one lacks, and can choose the wrong order."], "values": {"log_moment_slope_with_log_volume": 1.61, "hydrostatic_bulk_modulus_GPa": 195}, "structure": {"cell": {"a": 5.939, "c": 3.192}, "sites": [["Ti", "4g", 0.1799, 0.6799, 0], ["V", "2b", 0, 0, 0.5], ["B", "4h", 0.3936, 0.8936, 0.5]], "relaxed_in": "r²SCAN", "starting_structure": "a calculated one from the Alexandria database"}, "ground_state": {"method": "r²SCAN", "program": "dft", "energy_above_hull_meV_per_atom": 28, "magnetic_order": "antiferromagnetic"}, "notes_on_the_results": {"notes": ["With 2% less and more volume (steps of 0.02 in ln V), and the shape and atoms relaxed, in the same magnetic order, the pressure changes by +4.06 and −3.75 GPa, which is a bulk modulus of 195 GPa. Each 1% of volume changes a by 0.31% and c by 0.38%.", "The integral of the spin density's size, which is 0.49 μB per atom, changes by −3.24% when squeezed and by +3.19% when stretched, so d ln m/d ln V is 1.61."]}, "run_times": {"this_property": ["r²SCAN relaxation in a fixed cell, 5 runs (20 atoms, 392 k-points, spin-polarised): from 20 s (1 step) to 69 s (4 steps) on 16 vCPUs, summing to 2.6 min."]}}